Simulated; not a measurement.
{"formula": "BaLaCuSe3", "space_group": "Pnma", "property": "phonon spectrum", "method": {"name": "harmonic phonons by finite displacements in r²SCAN+rVV10", "program": "The DFT code for the forces and phonopy 4.13 for the interpolation, with our own scripts for the force constants and sums", "known_error": "In our tests of r²SCAN on insulators without moments, the highest optical frequency at Γ, without any longitudinal shift, was typically 1.3% from the measured one (91 crystals) and the entropy at 298 K 1.2% (62), with nine in ten within about 6 and 4%, but one soft polar mode was 30% too low."}, "notes": ["The force constants are from frozen waves at 8 distinct wavevectors, on a superlattice that is at least 8 Å across.", "The LO–TO splitting is from Born charges and ε∞ found by perturbation theory with r²SCAN.", "The optical frequencies at Γ are without the shift of the longitudinal modes.", "On a superlattice under 10 Å across the displacements may be off by 5% or more, since it has few of the long waves on which they rest.", "The sums over the modes are given whether or not the crystal survives to each temperature, and leave out anharmonicity and thermal expansion.", "An instability between the calculated wavevectors could be missed, as could a weak one to a uniform strain.", "The Debye temperature is that of a Debye spectrum with the same mean frequency, and can lie far from the usual one, which rests on the sound waves.", "The dispersion's lines are in the reciprocal axes of the conventional cell, and run from Γ up to the wave that doubles the primitive cell. A point with * is interpolated, which is least sure for the lowest branches, and can make a real mode imaginary. At ζ = 0 the longitudinal modes have their shift for that direction. On a superlattice under 10 Å across, a low mode with * can be off by half or more, as one was in our test of HfVGe.", "Wavevectors q are in the reciprocal axes of the conventional cell.", "The remaining notes are on the crystal's structure and ground state.", "r²SCAN+rVV10 puts Cu's and Ag's filled d levels too high, so such a compound's gap is typically 0.6 to 1.1 eV too narrow, and can close."], "structure": {"cell": {"a": 11.218, "b": 4.275, "c": 13.792}, "sites": [["Ba", "4c", 0.2188, 0.25, 0.005], ["La", "4c", 0.4873, 0.25, 0.7655], ["Cu", "4c", 0.2623, 0.25, 0.2831], ["Se", "4c", 0.0965, 0.25, 0.399], ["Se", "4c", 0.2435, 0.25, 0.6821], ["Se", "4c", 0.4467, 0.25, 0.3795]], "relaxed_in": "r²SCAN+rVV10", "starting_structure": "a calculated one from the Materials Project"}, "values": {"has_imaginary_modes": false, "highest_frequency_cm-1": 216, "optical_frequencies_at_gamma_cm-1": [28, 36, 46, 49, 52, 57, 57, 60, 61, 62, 62, 63, 64, 68, 69, 70, 71, 76, 78, 80, 86, 88, 88, 89, 89, 92, 93, 96, 97, 106, 108, 121, 123, 127, 128, 128, 131, 132, 133, 135, 135, 143, 143, 143, 144, 144, 145, 145, 148, 150, 153, 154, 155, 159, 161, 164, 171, 172, 172, 172, 176, 176, 178, 180, 184, 186, 187, 187, 196], "highest_longitudinal_frequency_at_gamma_cm-1": 216, "frequencies_at_zone_boundary_cm-1": {"q = (1/2, 0, 1/2)": [21, 21, 36, 36, 39, 39, 42, 42, 54, 54, 63, 63, 65, 65, 67, 67, 71, 71, 77, 77, 79, 79, 80, 80, 86, 86, 86, 86, 96, 96, 97, 97, 114, 114, 114, 114, 126, 126, 126, 126, 133, 133, 133, 133, 144, 144, 144, 144, 146, 146, 147, 147, 152, 152, 154, 154, 162, 162, 164, 164, 169, 169, 169, 169, 182, 182, 184, 184, 202, 202, 203, 203], "q = (0, 0, 1/2)": [21, 21, 29, 29, 35, 35, 44, 44, 54, 54, 58, 58, 61, 61, 65, 65, 68, 68, 76, 76, 79, 79, 82, 82, 83, 83, 89, 89, 96, 96, 102, 102, 110, 110, 125, 125, 127, 127, 129, 129, 132, 132, 134, 134, 143, 143, 144, 144, 144, 144, 147, 147, 150, 150, 157, 157, 160, 160, 167, 167, 173, 173, 176, 176, 180, 180, 184, 184, 186, 186, 198, 198], "q = (1/2, 0, 0)": [27, 27, 31, 31, 37, 37, 52, 52, 53, 53, 57, 57, 62, 62, 68, 68, 69, 69, 76, 76, 78, 78, 83, 83, 85, 85, 93, 93, 95, 95, 100, 100, 104, 104, 118, 118, 124, 124, 128, 128, 132, 132, 134, 134, 143, 143, 145, 145, 146, 146, 147, 147, 152, 152, 154, 154, 161, 161, 165, 165, 169, 169, 173, 173, 176, 176, 190, 190, 195, 195, 208, 208], "q = (0, 1/2, 1/2)": [57, 57, 61, 61, 63, 63, 65, 65, 70, 70, 72, 72, 74, 74, 75, 75, 78, 78, 82, 82, 83, 83, 87, 87, 87, 87, 91, 91, 104, 104, 108, 108, 110, 110, 130, 130, 132, 132, 135, 135, 143, 143, 144, 144, 146, 146, 147, 147, 149, 149, 151, 151, 152, 152, 158, 158, 162, 162, 163, 163, 167, 167, 170, 170, 176, 176, 177, 177, 179, 179, 182, 182], "q = (0, 1/2, 0)": [57, 57, 62, 62, 65, 65, 66, 66, 67, 67, 70, 70, 75, 75, 76, 76, 77, 77, 81, 81, 83, 83, 86, 86, 90, 90, 94, 94, 99, 99, 105, 105, 120, 120, 125, 125, 131, 131, 137, 137, 142, 142, 144, 144, 146, 146, 147, 147, 148, 148, 151, 151, 151, 151, 159, 159, 162, 162, 164, 164, 166, 166, 170, 170, 176, 176, 178, 178, 178, 178, 182, 182], "q = (1/2, 1/2, 1/2)": [60, 60, 60, 60, 66, 66, 66, 66, 71, 71, 71, 71, 76, 76, 76, 76, 83, 83, 83, 83, 86, 86, 86, 86, 90, 90, 90, 90, 101, 101, 101, 101, 119, 119, 119, 119, 135, 135, 135, 135, 140, 140, 140, 140, 147, 147, 147, 147, 149, 149, 149, 149, 158, 158, 158, 158, 160, 160, 160, 160, 166, 166, 166, 166, 178, 178, 178, 178, 184, 184, 184, 184], "q = (1/2, 1/2, 0)": [60, 60, 60, 60, 66, 66, 66, 66, 71, 71, 71, 71, 76, 76, 76, 76, 82, 82, 82, 82, 87, 87, 87, 87, 89, 89, 89, 89, 102, 102, 102, 102, 119, 119, 119, 119, 135, 135, 135, 135, 139, 139, 139, 139, 147, 147, 147, 147, 149, 149, 149, 149, 158, 158, 158, 158, 160, 160, 160, 160, 166, 166, 166, 166, 178, 178, 178, 178, 185, 185, 185, 185]}, "dispersion_cm-1": {"(ζ, 0, 0)": {"ζ = 0": [0, 0, 0, 28, 36, 46, 50, 52, 57, 57, 60, 61, 62, 62, 63, 64, 68, 69, 70, 71, 76, 79, 80, 86, 88, 89, 89, 91, 92, 94, 96, 100, 106, 108, 121, 123, 127, 128, 128, 131, 132, 133, 135, 135, 143, 143, 143, 144, 144, 145, 145, 150, 151, 154, 155, 159, 160, 162, 165, 172, 172, 172, 175, 175, 176, 178, 184, 186, 187, 187, 196, 216], "ζ = 1/4*": [14, 16, 24, 34, 42, 44, 47, 48, 48, 56, 58, 61, 63, 64, 65, 66, 69, 71, 72, 73, 78, 79, 80, 85, 86, 86, 91, 92, 94, 95, 96, 100, 105, 110, 116, 123, 126, 128, 128, 130, 131, 133, 133, 134, 143, 143, 144, 144, 145, 145, 146, 148, 153, 153, 154, 157, 160, 163, 163, 167, 168, 170, 173, 175, 175, 178, 186, 191, 191, 194, 198, 214], "ζ = 1/2": [27, 27, 31, 31, 37, 37, 52, 52, 53, 53, 57, 57, 62, 62, 68, 68, 69, 69, 76, 76, 78, 78, 83, 83, 85, 85, 93, 93, 95, 95, 100, 100, 104, 104, 118, 118, 124, 124, 128, 128, 132, 132, 134, 134, 143, 143, 145, 145, 146, 146, 147, 147, 152, 152, 154, 154, 161, 161, 165, 165, 169, 169, 173, 173, 176, 176, 190, 190, 195, 195, 208, 208]}, "(0, ζ, 0)": {"ζ = 0": [0, 0, 0, 28, 36, 46, 49, 52, 57, 57, 60, 61, 62, 62, 63, 64, 68, 69, 70, 71, 76, 79, 80, 87, 88, 88, 89, 89, 91, 93, 96, 97, 106, 108, 121, 123, 128, 128, 129, 132, 133, 134, 135, 135, 143, 143, 144, 144, 145, 145, 147, 150, 153, 154, 155, 159, 161, 165, 171, 172, 172, 172, 175, 176, 178, 180, 184, 186, 187, 187, 196, 197], "ζ = 1/4*": [41, 46, 50, 51, 52, 56, 57, 60, 62, 64, 68, 68, 70, 72, 75, 79, 80, 80, 81, 81, 84, 85, 88, 88, 89, 91, 94, 95, 96, 96, 97, 102, 102, 107, 118, 127, 130, 132, 133, 133, 136, 136, 139, 141, 143, 144, 144, 146, 149, 149, 151, 151, 153, 153, 156, 156, 162, 164, 165, 167, 168, 168, 172, 174, 174, 176, 178, 178, 181, 181, 184, 192], "ζ = 1/2": [57, 57, 62, 62, 65, 65, 66, 66, 67, 67, 70, 70, 75, 75, 76, 76, 77, 77, 81, 81, 83, 83, 86, 86, 90, 90, 94, 94, 99, 99, 105, 105, 120, 120, 125, 125, 131, 131, 137, 137, 142, 142, 144, 144, 146, 146, 147, 147, 148, 148, 151, 151, 151, 151, 159, 159, 162, 162, 164, 164, 166, 166, 170, 170, 176, 176, 178, 178, 178, 178, 182, 182]}, "(0, 0, ζ)": {"ζ = 0": [0, 0, 0, 28, 36, 46, 49, 52, 57, 57, 60, 61, 62, 62, 63, 64, 68, 69, 70, 71, 77, 79, 80, 86, 88, 88, 89, 91, 91, 93, 96, 97, 108, 120, 122, 123, 127, 128, 128, 131, 132, 133, 135, 135, 143, 143, 143, 144, 144, 145, 145, 147, 150, 153, 155, 158, 159, 161, 165, 171, 172, 172, 175, 176, 178, 180, 184, 184, 186, 187, 196, 201], "ζ = 1/4*": [11, 15, 18, 28, 36, 41, 46, 53, 56, 56, 57, 60, 61, 62, 63, 66, 68, 69, 73, 73, 78, 79, 80, 85, 86, 86, 88, 89, 95, 95, 97, 101, 106, 118, 123, 124, 127, 127, 128, 131, 132, 133, 134, 135, 143, 143, 144, 144, 144, 145, 146, 148, 150, 152, 156, 158, 159, 161, 166, 169, 172, 173, 176, 176, 178, 182, 183, 184, 186, 187, 196, 200], "ζ = 1/2": [21, 21, 29, 29, 35, 35, 44, 44, 54, 54, 58, 58, 61, 61, 65, 65, 68, 68, 76, 76, 79, 79, 82, 82, 83, 83, 89, 89, 96, 96, 102, 102, 110, 110, 125, 125, 127, 127, 129, 129, 132, 132, 134, 134, 143, 143, 144, 144, 144, 144, 147, 147, 150, 150, 157, 157, 160, 160, 167, 167, 173, 173, 176, 176, 180, 180, 184, 184, 186, 186, 198, 198]}}, "density_of_states": {"bin_width_cm-1": 20, "percent_of_modes": [0, 2, 7, 17, 16, 6, 12, 18, 15, 6, 0]}, "mean_frequency_cm-1": 118, "mean_frequency_by_element_cm-1": {"Ba": 85, "La": 114, "Cu": 105, "Se": 135}, "debye_temperature_of_the_mean_frequency_K": 226, "widest_gap_cm-1": 0, "zero_point_energy_meV_per_atom": 21.9, "vibrational_free_energy_meV_per_atom": {"50 K": 21, "100 K": 15, "200 K": -11, "298 K": -49, "600 K": -209, "1000 K": -480}, "vibrational_entropy_J_per_K_mol_atoms": {"50 K": 6.1, "100 K": 16.9, "200 K": 32.0, "298 K": 41.5, "600 K": 58.7, "1000 K": 71.3}, "isochoric_heat_capacity_J_per_K_mol_atoms": {"50 K": 11.2, "100 K": 19.4, "200 K": 23.3, "298 K": 24.2, "600 K": 24.8, "1000 K": 24.9}, "isochoric_specific_heat_at_298_K_J_per_g_K": 0.252, "mean_on_site_force_constant_N_per_m": {"Ba": 65, "La": 123, "Cu": 48, "Se": 92}, "rms_displacement_along_one_axis_at_298_K_Å": {"Ba": 0.107, "La": 0.092, "Cu": 0.13, "Se": 0.097}, "rms_displacement_along_one_axis_at_0_K_Å": {"Ba": 0.041, "La": 0.036, "Cu": 0.054, "Se": 0.043}, "rms_displacement_by_axis_at_298_K_Å": {"Ba": {"a": 0.123, "b": 0.09, "c": 0.104}, "La": {"a": 0.086, "b": 0.082, "c": 0.106}, "Cu": {"a": 0.116, "b": 0.145, "c": 0.126}, "Se": {"a": 0.099, "b": 0.092, "c": 0.1}}}, "ground_state": {"method": "r²SCAN+rVV10", "program": "dft", "energy_above_hull_meV_per_atom": 0, "magnetic_order": "none"}, "notes_on_the_results": {"notes": ["The zone's boundary is listed only where a wave doubles the cell. The softest mode there has 37% of its kinetic energy on Ba, 35% on Se and 22% on La. Ba moves furthest.", "The spectrum has no gap wider than 6 cm⁻¹.", "The remaining notes are on the crystal's structure and ground state.", "An estimate puts this formula's other structure higher. It rests on a stored DFT result in the DFT code's r²SCAN, shifted by a fit to the scale of the DFT code's r²SCAN+rVV10. Only the shift depends on a structure that a learned potential relaxed."]}, "run_times": {"this_property": ["r²SCAN+rVV10 single point, 99 runs: from 27 s (24 atoms, 48 k-points) to 1.8 min (48 atoms, 24 k-points) on 16 vCPUs (AMD EPYC), summing to 1.8 h.", "r²SCAN DFPT permittivity and Born charges with their ground state (24 atoms, 40 k-points, further k-points of its own for the field's response): 3.4 min on 16 vCPUs (AMD EPYC).", "phonopy, phonon spectrum and thermal properties from given force constants (24 atoms): 3 s on 4 vCPUs (AMD EPYC).", "phonopy, phonon density of states from given force constants (24 atoms): 2 s on 4 vCPUs (AMD EPYC).", "phonopy, phonon dispersion from given force constants (24 atoms): 2 s on 4 vCPUs (AMD EPYC).", "Together these used 29 vCPU-hours."]}}